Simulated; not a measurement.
{"formula": "CaBi2O(PO4)2", "space_group": "Pnma", "property": "Bader charges", "method": {"name": "r²SCAN, with Bader's analysis of the density", "program": "our DFT code", "known_error": "In our tests on over 100 crystals, our DFT code's and VASP's mean charges of an element differed by 0.01 e in the median, and by about 0.3 e at most, in perchlorates, where our DFT code's match a calculation with all the electrons."}, "notes": ["Sites are numbered by element in the order of the structure's list, and are given only where an element's atoms differ by 0.05 e or more.", "A Bader charge is not an oxidation state: in a salt it's usually smaller, and in an alloy it also counts how the atoms share the space.", "Our own script averages the atoms' charges, and gives any maximum of the density on a bond between two like atoms of a non-metal or metalloid to those atoms.", "The values leave out spin–orbit coupling.", "The remaining notes are on the crystal's structure and ground state.", "With spin–orbit coupling a gap in r²SCAN is usually too narrow, so it needn't be nearer the real one than the gap without."], "caution": "The crystal's structure or ground state is in some doubt; see the notes after the results.", "structure": {"cell": {"a": 15.967, "b": 7.074, "c": 7.006}, "sites": [["Ca", "4c", 0.2208, 0.25, 0.0738], ["Bi", "4a", 0, 0, 0], ["Bi", "4c", 0.1156, 0.25, 0.592], ["P", "4c", 0.3056, 0.25, 0.5775], ["P", "4c", 0.4167, 0.25, 0.0896], ["O", "4c", 0.0811, 0.25, 0.8887], ["O", "4c", 0.243, 0.25, 0.7483], ["O", "4c", 0.2497, 0.25, 0.3992], ["O", "4c", 0.4678, 0.25, 0.9061], ["O", "4c", 0.4807, 0.25, 0.2628], ["O", "8d", 0.1414, 0.5677, 0.0877], ["O", "8d", 0.141, 0.577, 0.6046]], "relaxed_in": "r²SCAN", "starting_structure": "a calculated one from the Materials Project"}, "values": {"mean_charges_e": {"Ca": 1.69, "Bi": 2.05, "P": 3.86, "O": -1.5}, "charges_of_unlike_sites_e": {"O1": -1.26, "O2": -1.51, "O3": -1.56, "O4": -1.54, "O5": -1.51, "O6": -1.53, "O7": -1.54}, "mean_basin_volumes_Å3": {"Ca": 12.9, "Bi": 18.8, "P": 2.8, "O": 15.7}}, "ground_state": {"method": "r²SCAN", "program": "our DFT code", "energy_above_hull_meV_per_atom": 70, "magnetic_order": "none"}, "notes_on_the_results": {"notes": ["The remaining notes are on the crystal's structure and ground state.", "The ground state's band edges weren't searched for again with spin–orbit coupling, so its gap with that may be too wide.", "Without spin–orbit coupling, a wide gap in r²SCAN of an oxide of Bi is typically within about 10% of the measured edge of absorption."]}, "run_times": {"this_property": ["Our DFT code, r²SCAN single point with Bader charges (56 atoms, 60 k-points): 33 s on 16 vCPUs (AMD EPYC)."]}}